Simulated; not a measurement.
{"formula": "Pd5InAl2", "space_group": "I4/mmm", "property": "orbital make-up of the electronic states", "method": {"name": "r²SCAN, with Löwdin's projections of the states", "program": "our DFT code", "known_error": "In our tests on 61 crystals, our DFT code and VASP agreed within 0.05 eV on a centre and 1 point on a share nine times in ten, but another choice of orbitals often changes a share by 10 to 60% of itself, and typically moves a centre by 0.1 eV, or by 0.3 for an early metal's d and 0.7 for a metal's p."}, "notes": ["Our DFT code projects the states on free atoms' orbitals, made orthogonal by Löwdin's method, and our own script averages over energy, so counts and shares are approximate.", "A shell's centre is the mean energy of the middle 80% of its filled states, over all its element's atoms, and its marks are the means around their 10% and 90% points. Its count includes its share of the bonds, so a formally empty shell has one too.", "Energies are from the Fermi level, and states are counted down to −12 eV, or −17 for In 5s, In 5p and Al 3p. A shell may have gaps between its marks, so its centre is a mean and needn't be a level. Weight in a distant band can pull a mark far out, and the centre too.", "Densities of states are of both spins, and are converged to about 5%, except beside narrow peaks and in dips. Those at the Fermi level are averaged over about 0.1 eV, so beside a steep edge they take in its tail.", "The rest of the states lies in shells that aren't named, such as most elements' outer s, or in no orbital, as between the atoms. Most metals' empty p shells aren't projected on, so their neighbours' counts and shares take in part of that weight.", "These states are calculated without spin–orbit coupling, which would split In 5p."], "values": {"filled_shells": {"Pd 4d": {"electrons_per_atom": 9.4, "centre_eV": -3.42, "lower_mark_eV": -5.4, "upper_mark_eV": -1.6}, "In 5s": {"electrons_per_atom": 1.1, "centre_eV": -6.17, "lower_mark_eV": -7.9, "upper_mark_eV": -1.3}, "In 5p": {"electrons_per_atom": 1.9, "centre_eV": -3.66, "lower_mark_eV": -6.1, "upper_mark_eV": -0.8}, "Al 3p": {"electrons_per_atom": 2.1, "centre_eV": -4.42, "lower_mark_eV": -7.9, "upper_mark_eV": -0.7}}, "states_at_the_fermi_level_per_eV_per_atom": 0.36, "mean_states_per_eV_per_atom_in_ranges_from_the_fermi_level": {"−1.5 to 0 eV": 0.5, "−0.3 to 0 eV": 0.32, "0 to 0.3 eV": 0.38, "0 to 1.5 eV": 0.29}, "shares_at_the_fermi_level_percent": {"Pd 4d": 42, "Al 3p": 27, "In 5p": 10, "In 5s": 5, "the rest": 16}, "states_at_the_fermi_level_per_eV_per_atom_of_its_element": {"Pd 4d": 0.24, "In 5s": 0.14, "In 5p": 0.29, "Al 3p": 0.39}}, "structure": {"cell": {"a": 4.085, "c": 14.451}, "sites": [["Pd", "2a", 0, 0, 0], ["Pd", "8g", 0, 0.5, 0.1415], ["In", "2b", 0, 0, 0.5], ["Al", "4e", 0, 0, 0.2473]], "relaxed_in": "r²SCAN", "starting_structure": "a calculated one from the Open Quantum Materials Database"}, "ground_state": {"method": "r²SCAN", "program": "our DFT code", "energy_above_hull_meV_per_atom": 2, "magnetic_order": "none"}, "notes_on_the_results": {"notes": ["Within 1.5 eV of the Fermi level the density of states, per eV and atom and averaged over about 0.1 eV, is highest (1.24) at −1.35 eV. Within 1.5 eV of the Fermi level it is lowest (0.24) at +0.95 eV."]}, "run_times": {"this_property": ["Our DFT code, r²SCAN single point with density of states (8 atoms, 9×9×9 k-mesh, 17×17×17 k-mesh for the density of states): 23 s on 16 vCPUs (AMD EPYC)."]}}